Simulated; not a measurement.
{"formula": "Sc8Ta", "space_group": "I4/mmm", "property": "plasma frequency and Fermi velocity", "method": {"name": "r²SCAN", "program": "The DFT code and BoltzTraP2 26.3.1", "known_error": "In our tests on 28 metals, its plasma frequencies missed the measured ones by 13% in the median and were mostly too high, most of all in the magnets Fe and FeSn, at 1.7 and 2.6 times the measured."}, "notes": ["BoltzTraP2 interpolated the bands from 855 irreducible k-points. The sums over the Fermi surface are at 300 K, without spin–orbit coupling. The plasma frequency is Drude's, unscreened. All electrons are taken to have one mean free path λ, which isn't calculated. Correlations that make electrons heavier are left out.", "These are the figures of the magnetic order that is given, and can change much with that order."], "caution": "The crystal's structure or ground state is in some doubt; see the notes after the results.", "values": {"plasma_frequency_eV": 1.41, "rms_fermi_velocity_1e5_m_per_s": 1.26, "resistivity_times_mean_free_path_1e-16_ohm_m2": 34.9, "lowest_plasma_frequency_eV": 1.32, "highest_plasma_frequency_eV": 1.59, "resistivity_times_mean_free_path_along_best_axis_1e-16_ohm_m2": 28.6, "resistivity_times_mean_free_path_along_worst_axis_1e-16_ohm_m2": 39.2}, "structure": {"cell": {"a": 9.679, "c": 4.588}, "sites": [["Sc", "8h", 0.3429, 0.3429, 0], ["Sc", "8i", 0.3232, 0, 0], ["Ta", "2a", 0, 0, 0]], "relaxed_in": "r²SCAN", "starting_structure": "a calculated one from the Alexandria database"}, "ground_state": {"method": "r²SCAN", "program": "dft", "energy_above_hull_meV_per_atom": 121, "magnetic_order": "antiferromagnetic"}, "notes_on_the_results": {"notes": ["The plasma frequency is 1.32 eV in the ab plane and 1.59 along c, with a root mean square of 1.41. On their own k-mesh, these sums have 1.15 states per eV and atom at the Fermi level.", "The resistivity times λ is 39.2 × 10⁻¹⁶ Ω m² in the ab plane and 28.6 along c, with a harmonic mean of 34.9.", "The remaining notes are on the crystal's structure and ground state.", "DFT often gives a metal weak moments that the real one lacks, so this one's may not be real."]}, "run_times": {"this_property": ["r²SCAN single point with band energies, 10 runs (18 atoms, 324 k-points, spin-polarised): from 94 s (bands at 27 k-points) to 5.0 min (bands at 427 k-points) on 16 vCPUs (Intel Xeon), summing to 26 min.", "BoltzTraP2, band interpolation and Boltzmann transport, 5 runs (18 atoms, 40 bands): from 4 s (27 irreducible k-points) to 12 s (855 irreducible k-points) on 4 vCPUs (AMD EPYC), summing to 32 s.", "Together these used 7.0 vCPU-hours."]}}